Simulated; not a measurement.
{"formula": "AgHg2AlS4", "space_group": "I-42m", "property": "vacancy", "of": {"defect": "Ag vacancy", "charge": 0}, "method": {"name": "r²SCAN supercell, relaxed in a fixed cell", "program": "dft", "known_error": "In 25 pure metals the vacancy's energy was 0.3 eV from the measured one on average and up to 1.1 eV off, and five vacancies other than O's in compounds with a gap were 0.2 to 1.1 eV too low; no alloy or metallic compound was checked, and of magnetic compounds only two oxides, whose O vacancies were 0.3 and 0.9 eV too high."}, "notes": ["It is in a supercell of 64 atoms that repeats every 11.7 Å.", "In the compound the chemical potential of Ag is at most its element's, and wherever it is lower, the vacancy costs less by as much.", "This functional tends to spread holes that may really be localised, with a distortion and a deep level, and no starting structure was made to localise a single one.", "Only the neutral defect was calculated, though in a crystal with a gap a charged one may cost less.", "The values leave out spin–orbit coupling.", "The remaining notes are on the crystal's structure and ground state.", "r²SCAN puts Cu's and Ag's filled d levels too high, so such a compound's gap is typically 0.6 to 1.1 eV too narrow, and can close."], "caution": "Some of these results are doubtful; see the notes after them.", "structure": {"cell": {"a": 5.837, "c": 11.056}, "sites": [["Ag", "2a", 0, 0, 0], ["Hg", "4d", 0, 0.5, 0.25], ["Al", "2b", 0, 0, 0.5], ["S", "8i", 0.2283, 0.2283, 0.3865]], "relaxed_in": "r²SCAN", "starting_structure": "a calculated one, made by putting other elements into a structure from the Materials Project or the Crystallography Open Database and relaxing it with the learned potential PET-OMat"}, "values": {"formation_energy_with_its_atom_put_in_its_element_eV": 1.12, "the_same_with_no_atom_moved_eV": 1.38, "element_as": "fcc Ag (space group Fm-3m)", "change_of_net_moment_muB": null}, "ground_state": {"method": "r²SCAN", "program": "dft", "energy_above_hull_meV_per_atom": 22, "magnetic_order": "none"}, "notes_on_the_results": {"notes": ["Relaxing moves the nearest atoms: 4 S by 0.13 Å inwards.", "It has no moment in this cell, where both spins share an odd number of electrons equally, though a lone vacancy would have at least one unpaired. The crystal's gap in r²SCAN is 0.87 eV, and the vacancy leaves 1.0 holes in the valence band or near it. Electrons or holes crowd the band of so small a cell, and an estimate of that, 0.11 eV, has been taken off the energy. Even so, the vacancy's energy can lie 0.5 eV from a lone one's.", "A learned potential (PET-OMat) gave DFT its first guess, and found no other low minimum by pushing the atoms around this vacancy."]}, "run_times": {"this_property": ["The learned potential PET-OMat, relaxations of a supercell with a vacancy (63 atoms, 1 defect position): 42 s on 16 vCPUs (AMD EPYC).", "r²SCAN relaxation in a fixed cell, 2 runs (9 k-points, 5 steps): 44 s (64 atoms) and 53 s (63 atoms) on 16 vCPUs (Intel Xeon).", "r²SCAN single point, 4 runs (63 atoms): from 18 s (9 k-points) to 44 s (32 k-points) on 16 vCPUs, summing to 2.3 min.", "r²SCAN single point (8 atoms, 72 k-points): 10 s on 4 vCPUs (Intel Xeon Platinum 8375C).", "Together these used 74 vCPU-minutes.", "Its runs, timed or not, include those on the perfect crystal, but not any shared ones behind its element's energy."]}}